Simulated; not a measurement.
{"formula": "Ba3GeTe4", "space_group": "Pmn2_1", "property": "spin–orbit splittings at the band edges", "method": {"name": "r²SCAN with spin–orbit coupling", "program": "dft", "known_error": "In our tests on 11 semiconductors with no atom heavier than tellurium, r²SCAN's split-off energies were typically 5% under the measured ones (in Carrier and Wei, arXiv:cond-mat/0403409), while its gaps are usually too narrow, and its spin splittings have had only one test against measurement (Sakano et al., arXiv:1205.3005)."}, "notes": ["The bands, and so the gap, were made self-consistent with spin–orbit coupling, with no atom moved.", "Coordinates of k are in the reciprocal axes of the conventional cell.", "The remaining notes are on the crystal's structure and ground state.", "The gap in r²SCAN+rVV10 is typically 20 to 30% too narrow, by our tests.", "With spin–orbit coupling a gap in r²SCAN+rVV10 is usually too narrow, so it needn't be nearer the real one than the gap without."], "values": {"r²SCAN_gap_without_the_coupling_eV": 1.91, "r²SCAN_gap_with_the_coupling_eV": 1.72, "valence_top_at": "near k = (0.33, 0, 0)", "conduction_bottom_at": "near k = (0.17, 0.5, 0.5)", "valence_spin_splitting_meV": 95, "valence_spin_splitting_coefficient_α_eV_Å": 0.96, "conduction_spin_splitting_meV": 0}, "structure": {"cell": {"a": 13.615, "b": 6.938, "c": 6.938}, "sites": [["Ba", "2a", 0, 0.2459, 0], ["Ba", "4b", 0.25, 0.2478, 0.4992], ["Ge", "2a", 0, 0.7897, 0.4559], ["Te", "2a", 0, 0.1851, 0.4959], ["Te", "2a", 0, 0.7506, 0.0604], ["Te", "4b", 0.2376, 0.7482, 0.4983]], "relaxed_in": "r²SCAN+rVV10", "starting_structure": "a calculated one from the Alexandria database"}, "ground_state": {"method": "r²SCAN+rVV10", "program": "dft", "energy_above_hull_meV_per_atom": 91, "magnetic_order": "none"}, "notes_on_the_results": {"notes": ["Without the coupling, neither edge is a threefold level that lies clear of the other bands, so no split-off energy is given.", "Spins at the valence edge: the next level's spin isn't opposed to the edge's. The edge and the nearest level with an opposed spin lie 95 meV apart. The edge lies 0.077 Å⁻¹ from the zone-boundary point k = (0.5, 0, 0), where time reversal makes them meet, and 38 meV higher than the band there. Near that point they part by 2αk, with a linear coefficient α of 0.96 eV Å along [1 0 0] and next to nothing across it. The spins keep mostly to one axis, along [0 1 0]. Their component along it makes up 100% of their squared length, with each direction of k weighted by its splitting squared. Rashba's pattern makes up 50% of the spins' squared length, with the same weights.", "Spins at the conduction edge: the band's two branches lie within 1 meV of each other. The edge lies 0.077 Å⁻¹ from the zone-boundary point k = (0, 0.5, 0.5), where time reversal makes them meet, and 2.4 meV lower than the band there. That is more than the splitting, so the edge has been moved by something else, and no linear coefficient describes it."]}, "run_times": {"this_property": ["r²SCAN single point, 2 runs (16 atoms): 21 s (18 k-points) and 40 s (64 k-points) on 4 vCPUs (AMD EPYC).", "r²SCAN single point with band energies, 2 runs (16 atoms, 18 k-points): 15 s (bands at 21 k-points) and 23 s (bands at 36 k-points) on 16 vCPUs (AMD EPYC).", "r²SCAN single point with band energies (16 atoms, 18 k-points, bands at 15 k-points): 44 s on 4 vCPUs (AMD EPYC).", "r²SCAN+SOC single point with band energies (16 atoms, 18 k-points, with a search for the band edges over many further k-points): 2.8 min on 16 vCPUs (AMD EPYC).", "Together these used 62 vCPU-minutes."]}}